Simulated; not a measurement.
{"formula": "Y6CrGe2S14", "space_group": "P1", "property": "magnetic ground state among collinear orders", "method": {"name": "r²SCAN", "program": "dft", "known_error": "On insulators without a U in our tests, it told rightly whether a magnet has a net moment or is an antiferromagnet in 124 of 135, missed measured ordered moments by 0.4 μB on average, and gave an order to 9 of 22 that really have none. Its competing phases and elements may have used any of our builds. Put on one zero, their energies agreed within 0.13 meV per atom in nine of ten, but about one magnetic run in fifty ended in another state."}, "notes": ["The moments are spins alone, and a site's is that within a sphere whose radius is about 0.4 of its atom's shortest bond."], "caution": "Some of these results are doubtful; see the notes after them.", "values": {"magnetic_order": "antiferromagnetic", "kind_of_order_is_decided_in_this_method": true, "net_moment_μB_per_formula_unit": 0.0, "site_moments_μB": {"Cr": [3.28, -3.28]}, "list_of_orders_from_another_structure_or_filling": [{"order": "the ground state's order (spins opposed in all of the Cr–Cr pairs at 5.90 Å and 2/3 at 9.75 Å)", "energy_meV_per_magnetic_atom": -52}, {"order": "spins opposed in none of the Cr–Cr pairs at 5.90 Å and 2/3 at 9.75 Å", "energy_meV_per_magnetic_atom": -47}, {"order": "spins opposed in all of the Cr–Cr pairs at 5.90 Å and none at 9.75 Å", "energy_meV_per_magnetic_atom": -0.6}, {"order": "parallel spins", "energy_meV_per_magnetic_atom": 0}]}, "structure": {"cell": {"a": 5.9, "b": 9.682, "c": 9.78, "alpha": 60.57, "beta": 89.5, "gamma": 89.98}, "sites": [["Y", "1a", 0, 0, 0], ["Y", "1a", 0.0004, 0.9202, 0.5783], ["Y", "1a", 0.0026, 0.4939, 0.0763], ["Y", "1a", 0.5039, 0.362, 0.8505], ["Y", "1a", 0.5087, 0.2763, 0.4364], ["Y", "1a", 0.5094, 0.779, 0.3577], ["Cr", "1a", 0.3128, 0.1412, 0.2108], ["Ge", "1a", 0.4225, 0.8067, 0.8828], ["Ge", "1a", 0.9317, 0.47, 0.5489], ["S", "1a", 0.0657, 0.2926, 0.9568], ["S", "1a", 0.0815, 0.2363, 0.3593], ["S", "1a", 0.0822, 0.8984, 0.3154], ["S", "1a", 0.2633, 0.7144, 0.1184], ["S", "1a", 0.2648, 0.0436, 0.7412], ["S", "1a", 0.265, 0.6601, 0.7917], ["S", "1a", 0.3034, 0.4736, 0.5462], ["S", "1a", 0.5479, 0.3837, 0.118], ["S", "1a", 0.5502, 0.0424, 0.0682], ["S", "1a", 0.5648, 0.983, 0.476], ["S", "1a", 0.7718, 0.233, 0.6918], ["S", "1a", 0.7723, 0.6196, 0.6365], ["S", "1a", 0.7761, 0.5615, 0.3134], ["S", "1a", 0.795, 0.8029, 0.8873]], "relaxed_in": "r²SCAN", "starting_structure": "a calculated one from the Alexandria database"}, "ground_state": {"method": "r²SCAN", "program": "dft", "energy_above_hull_meV_per_atom": 16}, "notes_on_the_results": {"notes": ["By their coarse meshes of k-points, the list's energies can be several meV off.", "The crystal's relaxation began in space group P3 with 23 atoms in the primitive cell, and didn't keep that symmetry.", "Spins are opposed in all of the Cr–Cr pairs at 5.90 Å. The spins form alternating (1 −1 0) layers, 4.8 Å apart.", "This is the lowest state found from six collinear starts. The list's distances and energies, per Cr, are from rougher runs with fewer k-points, on the structure to which parallel spins first relaxed. With the two compared states relaxed and with the full k-points, this state lies 4.6 meV per Cr below parallel spins. In the list, the states at −0.6 and 0 are metals.", "The starting structure's symmetry leaves electrons in a partly filled degenerate level, which this order's lower symmetry splits. Parallel spins weren't found with the same distortion, so the small difference between the two may hold more than a coupling of the spins.", "The list is from before parallel spins gained 145 meV per Cr, so its differences hold much of that gain, and aren't couplings of the spins.", "Without a U, the gap in r²SCAN of a compound with moments on an open d shell can be several times too narrow."]}}